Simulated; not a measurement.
{"formula": "SbSI", "space_group": "Pnma", "property": "the electronic and static permittivities, Born charges and optical vibrations at Γ", "method": {"name": "the dielectric response, starting from the crystal as relaxed in PBE", "program": "our DFT code", "run_in": "PBE", "as_run": ["Our DFT code calculated the response to a field and the vibrations at Γ by perturbation theory in PBE, for the relaxed crystal."], "by_quantity": ["birefringence: PBE, of the electrons alone, at long wavelengths; in size", "refractive index: PBE, of the electrons alone, at long wavelengths"], "in_general": "Perturbation theory gives the electronic permittivity and, except in most magnets, the Born charges. Where it can't take the ground state's functional, another stands in. Harmonic vibrations give the ions' part. Against measurements, r²SCAN's electronic permittivity was typically 5% off (HSE06's 2%), at worst 31% high or 66% low, and the top frequency 3%. Across 120 crystals, r²SCAN's static permittivity was typically 4% off below 20, and 21% above. Our DFT code gives the electrons' response and force constants. A repeat uses VASP. Our own scripts take slopes where runs give only forces or Berry phases, impose symmetry and sum rules, find the modes, and apply Gonze and Lee's formulas."}, "notes": ["Our DFT code calculated the response to a field and the vibrations at Γ by perturbation theory in PBE, for the relaxed crystal."], "caution": "Some of these results are doubtful; see the notes after them.", "structure": {"cell": {"a": 9.061, "b": 4.118, "c": 10.931}, "sites": [["Sb", "4c", 0.0964, 0.25, 0.1252], ["S", "4c", 0.3459, 0.25, 0.4689], ["I", "4c", 0.0331, 0.25, 0.6881]], "relaxed_in": "PBE", "starting_structure": "a measured one from the Crystallography Open Database"}, "values": {"electronic_permittivity": 8.22, "static_permittivity": 88.3, "refractive_index": 2.867, "birefringence": 1.031, "lowest_optical_vibration_at_Γ_in_cm⁻¹": 12, "highest_vibration_at_Γ_without_the_longitudinal_shift_in_cm⁻¹": 316, "highest_vibration_at_Γ_with_the_longitudinal_shift_in_cm⁻¹": 319}, "notes_on_the_results": {"notes": ["Electronic permittivity ε∞, with the ions held: 5.60 along a, 11.55 along b and 7.51 along c, with a mean of 8.22. Well below the gap and above the vibrations, the mean gives a refractive index of 2.867, and the birefringence is 1.031.", "Born charges in e, as means over directions: Sb +3.91 (principal values +1.58, +3.38 and +6.77), S −2.00 (principal values −3.78, −1.75 and −0.48), I −1.91 (principal values −2.99, −2.31 and −0.42).", "Static permittivity, with the ions free and the cell held: 7.73 along a, 240 along b and 17.1 along c, with a mean of 88.3. Of the 80.1 that the ions add to the mean, 73.6 comes from the vibration at 32 cm⁻¹ (kinetic energy 54% Sb and 45% I). The lowest vibration that adds 0.1 or more is at 22 cm⁻¹ (51% I, 39% Sb and 11% S), and adds 0.25. The polar vibrations' mean frequency, weighted by what each adds and taken over inverse squares, is 33 cm⁻¹.", "Optical vibrations at Γ, without the longitudinal shift, run from 12 to 316 cm⁻¹, and number 33. The lowest one's kinetic energy is 59% Sb and 32% I, and the highest one's 79% S and 21% Sb. With the field that a long polar wave brings, the highest frequency in any direction is 319 cm⁻¹.", "The lowest frequency is too near zero to tell whether the crystal would distort, since for such a vibration a real one under 20 cm⁻¹ can't be told from an imaginary one."], "on_the_method": {"caveats": ["The lowest frequency is too near zero to tell whether the crystal would distort, since for such a vibration a real one under 20 cm⁻¹ can't be told from an imaginary one."]}}, "run_times": {"this_calculation": ["Our DFT code, PBE DFPT Γ-point phonons, permittivity and Born charges with their ground state (12 atoms, 40 k-points, 504-point k-mesh for the field's response in a reduced basis): 5.9 min on 16 vCPUs (AMD EPYC)."]}}